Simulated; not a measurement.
{"formula": "RuSbTe", "space_group": "P2_1/c", "property": "infrared spectrum", "method": {"name": "r²SCAN, from the harmonic vibrations at Γ and the Born charges", "program": "dft", "known_error": "In our tests of r²SCAN on 200 measured infrared and Raman lines of 41 crystals, half of the frequencies were within 1.6% and nine in ten within 7%, soft ones worst, but no intensity was compared with a measurement."}, "notes": ["By symmetry, the optical modes are 9Ag + 9Bg, seen in Raman spectra alone; and 8Au + 7Bu, seen in infrared spectra alone.", "Only a few kinds of bond are examined in naming a mode's motion, so it may also stretch others.", "The lines are at their harmonic, transverse frequencies. Stability away from Γ wasn't calculated. Intensities are areas, averaged over directions and for a mole of the formula as it's written. A relative one has the largest as 100, and is null where symmetry forbids the line. Brackets give the direction of the field that is absorbed. Only the main shares of the kinetic energy are given.", "The values leave out spin–orbit coupling."], "caution": "The crystal's structure or ground state is in some doubt; see the notes after the results.", "values": {"infrared_active_lines": 15, "strongest_line_cm-1": 212, "its_intensity_km_per_mol": 568, "total_intensity_km_per_mol": 1661, "highest_polar_longitudinal_frequency_cm-1": 274, "lines": [{"frequency_cm-1": 83, "symmetry": "Ag", "relative_intensity": null, "raman_active": true, "kinetic_energy": "Te 45%, Sb 45%"}, {"frequency_cm-1": 84, "symmetry": "Bg", "relative_intensity": null, "raman_active": true, "kinetic_energy": "Te 48%, Sb 41%"}, {"frequency_cm-1": 110, "symmetry": "Au (∥ b)", "relative_intensity": 1, "raman_active": false, "kinetic_energy": "Te 43%, Sb 40%, Ru 18%"}, {"frequency_cm-1": 112, "symmetry": "Bg", "relative_intensity": null, "raman_active": true, "kinetic_energy": "Te 40%, Sb 35%, Ru 25%"}, {"frequency_cm-1": 114, "symmetry": "Ag", "relative_intensity": null, "raman_active": true, "kinetic_energy": "Te 47%, Sb 30%, Ru 23%"}, {"frequency_cm-1": 115, "symmetry": "Au (∥ b)", "relative_intensity": 6, "raman_active": false, "kinetic_energy": "Sb 54%, Te 32%"}, {"frequency_cm-1": 130, "symmetry": "Ag", "relative_intensity": null, "raman_active": true, "kinetic_energy": "Sb 60%, Te 38%"}, {"frequency_cm-1": 138, "symmetry": "Bg", "relative_intensity": null, "raman_active": true, "kinetic_energy": "Sb 62%, Te 36%"}, {"frequency_cm-1": 143, "symmetry": "Bu (⊥ b)", "relative_intensity": 11, "raman_active": false, "kinetic_energy": "Sb 57%, Te 34%"}, {"frequency_cm-1": 150, "symmetry": "Au (∥ b)", "relative_intensity": 0, "raman_active": false, "kinetic_energy": "Sb 42%, Te 41%, Ru 16%"}, {"frequency_cm-1": 152, "symmetry": "Ag", "relative_intensity": null, "raman_active": true, "kinetic_energy": "Sb 75%"}, {"frequency_cm-1": 153, "symmetry": "Bg", "relative_intensity": null, "raman_active": true, "kinetic_energy": "Sb 59%, Te 28%"}, {"frequency_cm-1": 155, "symmetry": "Bu (⊥ b)", "relative_intensity": 8, "raman_active": false, "kinetic_energy": "Sb 66%, Te 30%", "motion": "stretches Ru–Sb"}, {"frequency_cm-1": 160, "symmetry": "Ag", "relative_intensity": null, "raman_active": true, "kinetic_energy": "Sb 53%, Te 44%"}, {"frequency_cm-1": 168, "symmetry": "Au (∥ b)", "relative_intensity": 6, "raman_active": false, "kinetic_energy": "Sb 57%, Te 39%"}, {"frequency_cm-1": 169, "symmetry": "Bu (⊥ b)", "relative_intensity": 1, "raman_active": false, "kinetic_energy": "Te 54%, Sb 42%"}, {"frequency_cm-1": 178, "symmetry": "Bu (⊥ b)", "relative_intensity": 13, "raman_active": false, "kinetic_energy": "Te 46%, Sb 45%"}, {"frequency_cm-1": 179, "symmetry": "Ag", "relative_intensity": null, "raman_active": true, "kinetic_energy": "Te 68%, Sb 22%"}, {"frequency_cm-1": 182, "symmetry": "Au (∥ b)", "relative_intensity": 0, "raman_active": false, "kinetic_energy": "Te 49%, Sb 40%"}, {"frequency_cm-1": 188, "symmetry": "Bg", "relative_intensity": null, "raman_active": true, "kinetic_energy": "Te 46%, Sb 45%"}, {"frequency_cm-1": 195, "symmetry": "Au (∥ b)", "relative_intensity": 1, "raman_active": false, "kinetic_energy": "Ru 74%, Sb 22%", "motion": "stretches Ru–Sb"}, {"frequency_cm-1": 200, "symmetry": "Bg", "relative_intensity": null, "raman_active": true, "kinetic_energy": "Sb 43%, Ru 39%, Te 18%", "motion": "stretches Ru–Sb"}, {"frequency_cm-1": 201, "symmetry": "Au (∥ b)", "relative_intensity": 34, "raman_active": false, "kinetic_energy": "Ru 72%, Te 20%", "motion": "stretches Ru–Te and Ru–Sb"}, {"frequency_cm-1": 201, "symmetry": "Bu (⊥ b)", "relative_intensity": 6, "raman_active": false, "kinetic_energy": "Ru 93%", "motion": "stretches Ru–Te and Ru–Sb"}, {"frequency_cm-1": 203, "symmetry": "Ag", "relative_intensity": null, "raman_active": true, "kinetic_energy": "Ru 86%", "motion": "stretches Ru–Te and Ru–Sb"}, {"frequency_cm-1": 212, "symmetry": "Bu (⊥ b)", "relative_intensity": 100, "raman_active": false, "kinetic_energy": "Ru 71%, Sb 17%", "motion": "stretches Ru–Sb and Ru–Te"}, {"frequency_cm-1": 216, "symmetry": "Bg", "relative_intensity": null, "raman_active": true, "kinetic_energy": "Ru 66%, Te 26%", "motion": "stretches Ru–Te and Ru–Sb"}, {"frequency_cm-1": 219, "symmetry": "Bg", "relative_intensity": null, "raman_active": true, "kinetic_energy": "Ru 74%, Te 19%", "motion": "stretches Ru–Te and Ru–Sb"}, {"frequency_cm-1": 220, "symmetry": "Ag", "relative_intensity": null, "raman_active": true, "kinetic_energy": "Ru 79%", "motion": "stretches Ru–Te and Ru–Sb"}, {"frequency_cm-1": 239, "symmetry": "Bg", "relative_intensity": null, "raman_active": true, "kinetic_energy": "Ru 62%, Te 37%", "motion": "stretches Ru–Te"}, {"frequency_cm-1": 240, "symmetry": "Ag", "relative_intensity": null, "raman_active": true, "kinetic_energy": "Ru 76%, Te 21%", "motion": "stretches Ru–Te and Ru–Sb"}, {"frequency_cm-1": 243, "symmetry": "Bu (⊥ b)", "relative_intensity": 66, "raman_active": false, "kinetic_energy": "Ru 52%, Te 46%", "motion": "stretches Ru–Te"}, {"frequency_cm-1": 253, "symmetry": "Au (∥ b)", "relative_intensity": 37, "raman_active": false, "kinetic_energy": "Ru 62%, Te 36%", "motion": "stretches Ru–Te"}]}, "structure": {"cell": {"a": 6.648, "b": 6.565, "c": 6.712, "beta": 113.97}, "sites": [["Ru", "4e", 0.2233, 0.0003, 0.2062], ["Sb", "4e", 0.3591, 0.1396, 0.618], ["Te", "4e", 0.1538, 0.635, 0.3201]], "relaxed_in": "r²SCAN", "starting_structure": "a calculated one from the Materials Project"}, "ground_state": {"method": "r²SCAN", "program": "dft", "energy_above_hull_meV_per_atom": 18, "magnetic_order": "none"}, "notes_on_the_results": {"notes": ["The Born charges, as means over directions and each element's atoms, are −6.34 for Ru, 3.54 for Sb and 2.80 for Te.", "The remaining notes are on the crystal's structure and ground state.", "The crystal lies 18 meV per atom above another structure of this formula, one from our own calculations in space group P2_1/c too but with its atoms arranged differently.", "Without spin–orbit coupling, a narrow gap in r²SCAN of a compound of Sb, Te, Hg or Tl can be too wide as well as too narrow."]}, "run_times": {"this_property": ["r²SCAN DFPT Γ-point phonons, permittivity and Born charges with their ground state (12 atoms, 96 k-points, further k-points of its own for the field's response): 2.8 min on 16 vCPUs (AMD EPYC)."]}}